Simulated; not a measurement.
{"property": "capture of carriers at a defect's level", "host": "silicon", "formula": "Si", "space_group": "Fd-3m", "defect": "an interstitial Au", "symbol": "Au_i", "level": "(+1/0)", "series": ["Capture at the levels of Au_i in silicon", "Capture at the (+1/0) level of Au_i in silicon, alone and with a neighbouring defect", "Capture at the (+1/0) level of interstitials in silicon", "Capture at the (+1/0) level of interstitial Au, in several hosts"], "method": "Every value is calculated by DFT, and not measured, in our plane-wave PAW DFT code. Each is under its method's name: the screened hybrid HSE06; DD-r²SCAN, which is r²SCAN with a share of 1/ε∞ = 0.089 of unscreened exact exchange; the middle-range hybrid HISS; or plain r²SCAN, whose gap is too narrow. The cell has 216 sites, on r²SCAN's lattice, with a shifted 2×2×2 k-mesh and smooth cutoffs centred on 330 eV (HSE06 and HISS) and 420 eV (DD-r²SCAN and r²SCAN). Each charge's start came from a search of many sites, shapes and spins in r²SCAN and HSE06. HSE06 relaxed those starts. To find two states that a downhill path joins, one charge's structure is then given the other charge and relaxed. Each method relaxed both states at those spins, and followed each along the line through the minima, with closed shells kept unpolarised. Lower electronic states were searched for at both minima's structures, and not at the other points. The points take a looser SCF tolerance than the default, which moved a test's energy by under 0.2 meV. Where the carrier leaves its orbital on the defect, the difference of the two curves is extended as a straight line. Levels have Kumagai and Oba's correction (Phys. Rev. B 89, 195205), and count from that method's own band edges. Cross-sections follow Alkauskas, Yan and Van de Walle (Phys. Rev. B 90, 075202), on each method's anharmonic curves. All take HSE06's electron–phonon coupling with the bands within 26 meV of the edge, uncorrected for the cell's charge, and a point charge's Sommerfeld factor at HSE06's harmonic mean mass. That analysis is by our own code. There is no spin–orbit coupling, dispersion term, vibrational entropy or narrowing of the gap by vibrations.", "lab_check": {"result": "This kind missed most of the marks that were set before it was compared with measurements. Only its levels passed. The figures are HSE06's, mostly for Si, Ge and GaN, and no gate oxide or silicon nitride was checked.", "levels": "Passed in HSE06 and DD-r²SCAN, and missed in the other two. 55 of 57 were found, and missed by 0.13 eV on average (10% of the gap), and by up to 0.67. DD-r²SCAN's missed by 0.13, HISS's by 0.18 and r²SCAN's by 0.28. Differences within a host missed by 0.14 eV, which is 90% of their mean size, though those over 0.2 eV had the right sign in 93% of pairs. The only three in oxides (Ga₂O₃ and ZnO) were all about 0.4 eV too shallow (34 to 71% of their depth). HSE06's gaps of GaN and AlN are 8% too narrow, and the other hybrids' 5 to 16% too wide. Oxides' gaps may be further off.", "relaxation_energies": "Missed. 20 were too large by 0.17 eV on average (53% of the measured mean), as an offset and not a factor, and the other hybrids' were larger still. In GaN about 0.07 eV of that comes from how the measured ones are defined. Changes within a host were good to 28%, and those over 0.1 eV had the right sign in 96% of pairs. Ten phonon energies were 37% too low, largely as they leave out the ions beyond the cell.", "light": "Missed. All 16 energies were too low, by 0.45 eV on average (17%; DD-r²SCAN's missed by 12% and HISS's by 11%) and by up to 1.3 in ZnO, though changes over 0.2 eV within a host all had the right sign. Ten widths in GaN were within 11% on average, but their order was unreliable.", "cross_sections": "Missed badly. 30 of 44 got a value. The 16 that release under three times their relaxation energy were off by a median factor of 10, and by up to 10⁵. The other 14 were off by a median factor of about 6,000, and by up to 10¹⁰ or more, nearly all too low, as were all 7 at attractive centres.", "barriers": "Missed. The cross-sections' own had a value for only 11, which missed by 0.02 eV on average, or as much as their size. Of the 16 classical barriers on the curves, 8 were under 0.1 eV, and the rest were 0.12 to 2.3 eV. So a high barrier or a small cross-section here doesn't show that the real capture is slow."}, "known_error": "A random sample, of 69 levels of 25 defects, was repeated in HSE06 in a cell about twice as large, at one k-point. In gaps over 2 eV the levels moved by 0.3% of the gap on average, the relaxation energies by 1.5% of their mean and the barriers by 5% of theirs. In narrower gaps those were 1.3%, 7% and 27%, the last mostly in a few cases. Cross-sections typically moved under twofold, but at worst by over 10⁵ (in Ge). By the later, fuller set of those repeats, about one in nine distances between the minima, and one in seven Huang–Rhys factors, moved by 10% or more. Searching 26 crossings in all coordinates changed their barriers by about 20% of their mean, and lowered 5 by over 0.1 eV. In a small cell, VASP's HSE06 repeated 172 sums of the two relaxation energies to 0.3% of their mean in the wider gaps, and to 0.5% in the narrower. In one more it ended in another electronic state, and was 55% higher. A barrier that rests on an extended curve is rough. Searching 47 defects again, with three times the random moves, found a state that was over 0.1 eV lower at 5 of their 154 stable charges (3%), all in oxides.", "definitions": "Q is the mass-weighted distance along the straight line from the higher charge's minimum (x = 0) to the lower's (x = 1). A charge's relaxation energy is its energy at the other's structure above its own minimum. Its phonon energy is from the cell's curvature along Q about that minimum, and its Huang–Rhys factor counts the phonons in its relaxation. A barrier on the curves is the least classical energy at which the two states meet, with the carrier at its band's edge. Tunnelling or a crossing off the line can make a real activation energy far lower, and a repulsive centre's field adds to it. Marcus's is (released − λ)²/4λ, for the mean relaxation energy λ, where the two are within twofold. A capture is inverted if it releases more than the final charge's relaxation energy. Light's energies are vertical ones, between the level and that band's edge. They're given where they lie in the gap and both charges keep the carrier on the defect, and don't show that it glows. A width is at half height, for a Gaussian. It takes one vibration along the line for all those in the cell, and so is narrower than they would give wherever soft and stiff ones both take part. A cross-section is for direct capture by many phonons alone, into one final structure, and is the coefficient over √(3kT/m), with the density-of-states mass. It leaves out capture through excited or hydrogen-like states, other vibrations, Auger capture and light, so a real one can be far larger. The carrier is taken to be in its band, though many oxides trap holes by themselves. A host's atom between the sites, with an empty site beside it, has sometimes just swung aside by about 1 Å, with its bonds whole. A small v is a vacancy.", "notes_with_values_in_HSE06_unless_they_name_another_method": ["Some of these results are doubtful; see the notes after them."], "band_gap_eV": {"HSE06": 1.14, "DD-r²SCAN": 1.15, "HISS": 1.42, "r²SCAN": 0.77}, "level_above_valence_band_eV": {"HSE06": 0.96, "DD-r²SCAN": 0.95, "HISS": 1.26, "r²SCAN": 0.66}, "distance_between_the_minima_u½Å": {"HSE06": 16.43, "DD-r²SCAN": 16.41, "HISS": 16.4, "r²SCAN": 16.42}, "longest_move_of_an_atom_Å": {"HSE06": 1.14, "DD-r²SCAN": 1.14, "HISS": 1.14, "r²SCAN": 1.14}, "states": [{"charge": 1, "net_spin_μB": 0, "structure_in_HSE06": "One Au lies between the sites, with 6 Si at 2.45 Å.", "relaxation_energy_eV": {"HSE06": 0.12, "DD-r²SCAN": 0.19, "HISS": 0.16, "r²SCAN": 0.18}, "phonon_energy_meV": {"HSE06": 6, "DD-r²SCAN": 6, "HISS": 6, "r²SCAN": 6}, "Huang_Rhys_factor": {"HSE06": 20.0, "DD-r²SCAN": 31.0, "HISS": 27.0, "r²SCAN": 28.0}}, {"charge": 0, "net_spin_μB": 1, "structure_in_HSE06": "One Au lies between the sites, with 10 Si at 2.50 to 2.78 Å.", "relaxation_is_a_rough_one_from_an_extended_curve_in": "HSE06, DD-r²SCAN, HISS and r²SCAN", "relaxation_energy_eV": {"HSE06": 0.18, "DD-r²SCAN": 0.14, "HISS": 0.16, "r²SCAN": 0.12}, "phonon_energy_meV": {"HSE06": 8, "DD-r²SCAN": 8, "HISS": 8, "r²SCAN": 8}, "Huang_Rhys_factor": {"HSE06": 23.0, "DD-r²SCAN": 18.0, "HISS": 21.0, "r²SCAN": 15.0}}], "electron_capture": {"reaction": "Au_i(+1) + e⁻ → Au_i(0)", "centre": "attractive", "energy_released_eV": {"HSE06": 0.18, "DD-r²SCAN": 0.2, "HISS": 0.16, "r²SCAN": 0.11}, "barrier_rests_on_an_extended_curve_in": "HSE06, DD-r²SCAN, HISS and r²SCAN", "barrier_on_the_curves_eV": {"HSE06": 0.0, "DD-r²SCAN": 0.02, "HISS": 0.0, "r²SCAN": 0.0}, "Marcus's_barrier_eV": {"HSE06": 0.0, "DD-r²SCAN": 0.0, "HISS": 0.0, "r²SCAN": 0.0}, "absorbed_light_that_frees_the_carrier_eV": {"HSE06": 0.3, "DD-r²SCAN": 0.39, "HISS": 0.33, "r²SCAN": 0.29}, "no_cross_section": "No usable electron–phonon coupling was obtained."}, "hole_capture": {"reaction": "Au_i(0) + h⁺ → Au_i(+1)", "centre": "neutral", "energy_released_eV": {"HSE06": 0.96, "DD-r²SCAN": 0.95, "HISS": 1.26, "r²SCAN": 0.66}, "barrier_on_the_curves_eV": {"HSE06": "not found, as the level stops moving", "DD-r²SCAN": "not found, as the level stops moving", "HISS": "not found, as the level stops moving", "r²SCAN": "not found, as the level stops moving"}, "Marcus's_barrier_eV": {"HSE06": 1.08, "DD-r²SCAN": 0.9, "HISS": 1.86, "r²SCAN": 0.46}, "emitted_light_eV": {"HSE06": 0.84, "DD-r²SCAN": 0.75, "HISS": 1.09, "r²SCAN": 0.49}, "no_cross_section": "The curves give none."}, "agreement_between_methods": {"the_level_lies": {"in the gap's upper half": "HSE06, DD-r²SCAN, HISS and r²SCAN"}, "the_electron's_capture_is": {"inverted": "HSE06, DD-r²SCAN and HISS", "not inverted": "r²SCAN"}, "the_hole's_capture_is": {"inverted": "HSE06, DD-r²SCAN, HISS and r²SCAN"}, "range_of_λ_among_the_hybrids_as_percent_of_its_mean": 12}, "atoms_in_HSE06": {"orbital_that_takes_the_carrier": "By Löwdin's projections at x = 0.5 and one k-point, which can make like atoms differ, it has 16% on Au1 (mostly s), and 18% on the half of the atoms that is furthest from the defect.", "bonds_and_near_distances_that_change_most_Å_from_+1_to_0": ["Si7–Au1 3.492 → 2.501", "Si8–Au1 3.575 → 2.774", "Si10–Au1 3.575 → 2.777", "Si9–Au1 3.575 → 2.779", "Si3–Au1 2.449 → 2.775", "Si4–Au1 2.449 → 2.773"], "columns": "atom | place at x = 0, in Å from the defect's middle | move to x = 1, in Å | moments at x = 0 and 1, in μB", "nearest_atoms": ["Au1 | 0.00 0.00 0.00 | 0.66 -0.66 -0.66 | 0.00 0.12", "Si1 | 2.21 0.74 0.74 | -0.11 0.04 0.04 | 0.00 0.03", "Si2 | -0.74 -2.21 0.74 | -0.04 0.11 0.04 | 0.00 0.03", "Si3 | 0.74 -0.74 2.21 | -0.08 0.08 -0.10 | 0.00 0.02", "Si4 | 0.74 2.21 -0.74 | -0.08 -0.10 0.08 | 0.00 0.02", "Si5 | -2.21 -0.74 -0.74 | 0.10 0.08 0.08 | 0.00 0.02", "Si6 | -0.74 0.74 -2.21 | -0.04 0.04 0.11 | 0.00 0.03", "Si7 | 2.02 -2.02 -2.02 | 0.09 -0.09 -0.08 | 0.00 0.03", "Si8 | 0.68 -0.68 -3.44 | -0.02 0.02 0.01 | 0.00 0.02", "Si9 | 3.44 -0.68 -0.68 | -0.01 0.02 0.02 | 0.00 0.02", "Si10 | 0.68 -3.44 -0.68 | -0.02 0.01 0.02 | 0.00 0.02", "Si11 | 3.46 2.12 2.12 | 0.00 0.01 0.01 | 0.00 0.03", "Si12 | -2.13 -3.46 2.12 | -0.01 0.00 0.01 | 0.00 0.03", "Si13 | 3.39 -3.39 -3.39 | 0.07 -0.07 -0.07 | 0.00 0.03"]}, "curves_in_HSE06": {"columns": "x | Q in u½Å | the cell's energy in eV above its own minimum, of Au_i(+1) | of Au_i(0). Brackets mark a point that the curve leaves out, as one charge's electrons are changing their state there or before it, and a dash one that wasn't obtained.", "points": ["-1.05 | -17.31 | 2.323 | –", "-0.79 | -12.99 | 1.168 | –", "-0.53 | -8.66 | 0.491 | –", "-0.26 | -4.33 | 0.103 | (0.191)", "0.00 | 0.00 | 0.000 | (0.166)", "0.10 | 1.64 | 0.009 | (0.144)", "0.20 | 3.29 | 0.031 | 0.124", "0.30 | 4.93 | 0.059 | 0.107", "0.40 | 6.57 | 0.089 | 0.094", "0.50 | 8.21 | 0.116 | 0.084", "0.60 | 9.86 | 0.136 | 0.073", "0.70 | 11.50 | 0.143 | 0.058", "0.80 | 13.14 | 0.138 | 0.037", "0.90 | 14.78 | 0.124 | 0.013", "1.00 | 16.43 | 0.117 | 0.000", "1.26 | 20.76 | 0.351 | 0.230", "1.39 | 22.89 | 0.806 | 0.687", "1.51 | 24.79 | 1.583 | 1.467", "1.62 | 26.55 | 2.783 | 2.673"]}, "host_crystal": {"primitive_cell_Å": ["0.0000 2.7221 -2.7221", "-2.7221 -2.7221 0.0000", "0.0000 2.7221 2.7221"], "supercell_matrix": [[-3, -6, -3], [-3, 0, 3], [-3, 0, -3]], "nearest_image_Å": 16.3, "means_over_directions_in_HSE06": {"optical_permittivity": 11.22, "static_permittivity": 11.2}, "masses_of_one_band_and_valley_in_HSE06": {"electron": {"density_of_states": 0.32, "harmonic_mean": 0.26}, "hole": {"density_of_states": 0.57, "harmonic_mean": 0.22}}}, "notes_on_the_results": {"notes_with_values_in_HSE06_unless_they_name_another_method": ["Au_i(0) is never the lowest charge (a negative U), by at least 0.01 eV: +1 and -1 are equal at 0.94 eV from the valence band's edge.", "In HSE06, DD-r²SCAN, HISS and r²SCAN the level stops moving along the line before it reaches the valence band. An excited state, which an extended curve may follow, or other motions could still take it there, so this doesn't show that holes are captured slowly.", "In HSE06, DD-r²SCAN, HISS and r²SCAN an atom moves by over 0.6 Å, so one straight vibration describes the change only roughly."]}, "run_times": ["HSE06 relaxation and search for lower electronic states in our DFT code, 3 runs (217 atoms): 27 to 37 s each on one H200.", "HSE06 in our DFT code: both charges' relaxations, the points of both curves, and the searches for lower electronic states (217 atoms): 359 s on one H200.", "HSE06 relaxation of the perfect supercell, and band edges in the primitive cell, in our DFT code (216 atoms): 14 s on one H100.", "HSE06 electron–phonon couplings with the band edges in our DFT code (217 atoms): 157 s on one H200.", "DD-r²SCAN in our DFT code: both charges' relaxations, the points of both curves, and the searches for lower electronic states (217 atoms): 660 s on one H200.", "DD-r²SCAN relaxation of the perfect supercell, and band edges in the primitive cell, in our DFT code (216 atoms): 18 s on one H100.", "HISS in our DFT code: both charges' relaxations, the points of both curves, and the searches for lower electronic states (217 atoms): 378 s on one H200.", "HISS relaxation of the perfect supercell, and band edges in the primitive cell, in our DFT code (216 atoms): 37 s on one H200.", "r²SCAN in our DFT code: both charges' relaxations, the points of both curves, and the searches for lower electronic states (217 atoms): 2,206 s on 32 vCPUs (AMD EPYC).", "r²SCAN relaxation of the perfect supercell, and band edges in the primitive cell, in our DFT code (216 atoms): 38 s on 32 vCPUs (AMD EPYC)."]}